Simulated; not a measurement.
{"formula": "Mn5Nb(PO4)6", "space_group": "P1", "property": "relaxed structure and formation energy", "method": {"name": "r²SCAN+U (U = 1.7 eV on Mn)", "program": "dft", "known_error": "On oxides and halides with a U in our tests, it missed measured formation enthalpies by 0.03 eV per atom and volumes by 1% on average. Its competing phases and elements may have used any of our builds. Put on one zero, their energies agreed within 0.13 meV per atom in nine of ten, but about one magnetic run in fifty ended in another state."}, "notes": ["A learned potential took the relaxation's first steps, and DFT finished it. No distortion of lower symmetry was looked for, except any that an order of spins or orbitals brings, so the crystal may be unstable against one.", "The hull is built from a list of measured and predicted phases of these elements, in the same method. Most of those were relaxed by a learned potential and then loosely by DFT, which in a few left the potential's cell as it was.", "The energies of the metals with a U, and of O₂, F₂ and Cl₂, each have a shift that is fitted to measured formation enthalpies.", "A label such as Mn1 counts that element's sites, in the structure's order.", "The formation energy is relative to Mn's fitted energy, bcc Nb, black P (measured enthalpies usually start from red P or else from white P, which lies higher) and O₂'s fitted energy.", "In our tests on oxides of divalent Mn or Ni, the gap in r²SCAN with a U was mostly too narrow, by up to 1.8 eV.", "r²SCAN+U can choose the wrong magnetic order, or give one to a crystal that really has none.", "With a U, an order of the d orbitals can distort a crystal far more than it really does."], "caution": "Some of these results are doubtful; see the notes after them.", "structure": {"cell": {"a": 8.453, "b": 8.545, "c": 8.58, "alpha": 117.52, "beta": 91.6, "gamma": 119.46}, "sites": [["Mn", "1a", 0, 0, 0], ["Mn", "1a", 0.1382, 0.7036, 0.8491], ["Mn", "1a", 0.2779, 0.4133, 0.7066], ["Mn", "1a", 0.618, 0.6723, 0.3229], ["Mn", "1a", 0.7918, 0.423, 0.2099], ["Nb", "1a", 0.4974, 0.999, 0.4964], ["P", "1a", 0.0795, 0.9101, 0.3043], ["P", "1a", 0.184, 0.4985, 0.3977], ["P", "1a", 0.3864, 0.2041, 0.8959], ["P", "1a", 0.6046, 0.9294, 0.1043], ["P", "1a", 0.6764, 0.5081, 0.6062], ["P", "1a", 0.8978, 0.214, 0.8158], ["O", "1a", 0.0309, 0.5351, 0.3647], ["O", "1a", 0.0643, 0.3872, 0.7954], ["O", "1a", 0.081, 0.8908, 0.116], ["O", "1a", 0.1102, 0.1118, 0.4584], ["O", "1a", 0.1618, 0.3022, 0.2422], ["O", "1a", 0.198, 0.523, 0.5889], ["O", "1a", 0.2213, 0.0207, 0.9039], ["O", "1a", 0.2478, 0.8929, 0.3534], ["O", "1a", 0.3313, 0.3316, 0.8621], ["O", "1a", 0.3851, 0.6942, 0.4291], ["O", "1a", 0.4099, 0.7685, 0.9511], ["O", "1a", 0.4475, 0.0919, 0.7328], ["O", "1a", 0.5215, 0.5269, 0.6784], ["O", "1a", 0.5508, 0.3667, 0.0837], ["O", "1a", 0.5769, 0.8868, 0.2676], ["O", "1a", 0.6142, 0.271, 0.5305], ["O", "1a", 0.6613, 0.1566, 0.1849], ["O", "1a", 0.6848, 0.5404, 0.4461], ["O", "1a", 0.7346, 0.052, 0.6209], ["O", "1a", 0.7605, 0.8973, 0.0497], ["O", "1a", 0.8353, 0.3287, 0.9621], ["O", "1a", 0.8709, 0.653, 0.7565], ["O", "1a", 0.8873, 0.7158, 0.2746], ["O", "1a", 0.9447, 0.0765, 0.8436]], "relaxed_in": "r²SCAN+U (U = 1.7 eV on Mn)", "before_relaxation": {"source": "a calculated one from the Materials Project", "space_group": "R3", "cell": {"a": 8.716, "c": 21.386}, "sites": [["Mn", "3a", 0, 0, 0], ["Mn", "3a", 0, 0, 0.1416], ["Mn", "3a", 0, 0, 0.3503], ["Mn", "3a", 0, 0, 0.4952], ["Mn", "3a", 0, 0, 0.6395], ["Nb", "3a", 0, 0, 0.8509], ["P", "9b", 0.0055, 0.7114, 0.2456], ["P", "9b", 0.0362, 0.3692, 0.4097], ["O", "9b", 0.0011, 0.2002, 0.6842], ["O", "9b", 0.0045, 0.8041, 0.1849], ["O", "9b", 0.0065, 0.1918, 0.8022], ["O", "9b", 0.0149, 0.8314, 0.9146], ["O", "9b", 0.0214, 0.1878, 0.4197], ["O", "9b", 0.1334, 0.6691, 0.9721], ["O", "9b", 0.1684, 0.6841, 0.2394], ["O", "9b", 0.1693, 0.483, 0.7405]]}}, "values": {"formation_energy_eV_per_atom": -2.427, "energy_above_hull_meV_per_atom": 39, "band_gap_eV": 1.21, "gap_is_direct": false, "least_direct_gap_eV": 1.22, "density_g_per_cm3": 3.45, "volume_Å3_per_atom": 12.55, "magnetic_order": "ferrimagnetic", "kind_of_order_is_decided_in_this_method": false, "net_moment_μB_per_formula_unit": 6.0, "dimensions_of_bonding": 3, "is_polar": true, "nearest_neighbours_Å": {"P–O": 1.49, "Mn–O": 1.87, "Nb–O": 1.89}, "neighbours": {"Mn1 and Mn5": "6 O at 1.87 to 2.31 Å [MnO₆ octahedron, uneven bonds, angles 76 to 100°]", "Mn2": "6 O at 2.13 to 2.34 Å", "Mn3": "6 O (5 at 1.88 to 2.09 and 1 at 2.35 Å) [MnO₆ octahedron, uneven bonds, angles 77 to 102°]", "Mn4": "6 O (5 at 2.10 to 2.26 and 1 at 2.66 Å)", "Nb": "6 O at 1.89 to 2.05 Å [NbO₆ octahedron, angles 80 to 96°]", "P1, P2, P3, P4, P5 and P6": "4 O at 1.49 to 1.60 Å", "O1, O4, O5, O9, O13, O17, O20, O21 and O24": "1 P at 1.49 to 1.52 Å and 1 Mn at 1.87 to 2.09 Å (P–O–Mn 147 to 154°)", "O2, O3 and O6": "1 P at 1.55 Å and 2 Mn (1 at 1.93 to 1.95 and 1 at 2.25 to 2.34 Å)", "O7, O11, O14, O18, O22 and O23": "1 P at 1.52 to 1.55 Å and 2 Mn at 1.98 to 2.35 Å", "O8, O12 and O16": "1 P at 1.56 to 1.59 Å and 1 Nb at 1.89 to 1.95 Å (P–O–Nb 155 to 161°)", "O10 and O15": "1 P at 1.59 to 1.60 Å, 1 Nb at 2.04 to 2.05 Å and 1 Mn at 2.25 to 2.26 Å", "O19": "1 P at 1.57 Å, 1 Nb at 1.98 Å (P–O–Nb 139°) and 1 Mn at 2.66 Å"}, "shortest_distances_of_other_pairs_Å": {"Mn–Mn": 2.98, "Mn–Nb": 3.18}, "lowest_mixture_of_other_formulas": [{"formula": "MnPO4", "space_group": "P2_1/c", "share_of_atoms": 0.5, "formation_energy_eV_per_atom": -2.34, "structure_is_by_analogy": true}, {"formula": "Mn2P2O7", "space_group": "C2/m", "share_of_atoms": 0.306, "formation_energy_eV_per_atom": -2.459}, {"formula": "NbO(PO4)", "space_group": "P2_1/c", "share_of_atoms": 0.194, "formation_energy_eV_per_atom": -2.8, "structure_is_from": "the Materials Project"}], "energy_above_that_mixture_meV_per_atom": 39}, "notes_on_the_results": {"notes": ["The crystal's relaxation began in space group R3 with 36 atoms in the primitive cell, and didn't keep that symmetry.", "Through their 6 O, Mn1, Mn3 and Mn5 each share a face with 1 Mn, and corners with 6 P. Through its 6 O, Mn2 shares faces with 2 Mn, and corners with 6 P. Through its 6 O, Mn4 shares faces with 1 Mn and 1 Nb, and corners with 6 P. Through its 6 O, Nb shares a face with 1 Mn, and corners with 6 P. Through its 4 O, each P shares corners with 5 Mn and 1 Nb.", "No other structure of this formula was found to lie lower.", "The magnetic order is undecided, since the lowest states are too close to rank with confidence.", "Occupations of the d shells' natural orbitals, out of 1 for each spin, with U = 1.7 eV on Mn: Mn4, majority 1.00 × 2, 0.99 × 3 and minority 0.08, 0.06, 0.02 × 3; Mn5, majority 0.99 × 3, 0.98, 0.39 and minority 0.22, 0.14, 0.09, 0.07, 0.06; Mn1, majority 1.00, 0.99 × 3, 0.40 and minority 0.22, 0.13, 0.08, 0.06, 0.05; Mn2, majority 1.00 × 2, 0.99 × 3 and minority 0.08, 0.06, 0.02 × 2, 0.01. Other sites are left out.", "The electrons with a U may settle in several states, and this is the lowest that a search found in this cell. The orbitals with a U have less symmetry than the starting structure, and the atoms were free to follow.", "The band gap is indirect, from the zone-boundary point k = (0.5, −0.5, 0.5) to a point near k = (0.36, 0.34, −0.36). At their nearest, the two edges' k-points lie 0.22 Å⁻¹ apart. Both edges of the gap belong to the minority spin. The least direct gap within one spin lies at the zone-boundary point k = (0.5, −0.5, 0.5). Here k is in the reciprocal axes of the conventional cell."]}, "run_times": {"relaxation_and_ground_state": ["The learned potential PET-OMat, first guess at the structure, which DFT may not use (36 atoms): 16 s on 4 vCPUs (AMD EPYC).", "r²SCAN+U single point (36 atoms, 3×3×3 k-mesh, spin-polarised): 41 s on 16 vCPUs (AMD EPYC).", "r²SCAN+U search for the lowest filling of the orbitals, 3 runs (36 atoms, spin-polarised, light settings): from 62 s (8 k-points) to 23 min (9 k-points) on 4 vCPUs (AMD EPYC), summing to 27 min.", "r²SCAN+U single point, 60 runs (spin-polarised): from 21 s (36 atoms, 3×3×3 k-mesh, light settings) to 3.9 min (72 atoms, 60 k-points) on 16 vCPUs (AMD EPYC), summing to 44 min.", "r²SCAN+U relaxation, 2 runs (36 atoms, spin-polarised): 2.1 min (3×3×3 k-mesh, 14 steps) and 6.2 min (50 k-points, 23 steps) on 16 vCPUs (AMD EPYC).", "r²SCAN+U single point with band energies, 3 runs (36 atoms, 120 k-points, spin-polarised): from 2.0 min (bands at 39 k-points) to 3.4 min (bands at 121 k-points) on 16 vCPUs (AMD EPYC), summing to 7.5 min.", "Together these used 18 vCPU-hours."]}}